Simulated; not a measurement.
{"formula": "NH4BeF3", "space_group": "P2_1/c", "property": "Seebeck coefficient against doping and temperature", "of": {"carriers": "electrons"}, "method": {"name": "Boltzmann equation at a constant relaxation time, on r²SCAN's bands with spin–orbit coupling and without rVV10", "program": "The DFT code and BoltzTraP2 26.3.1", "known_error": "In our only tests with gaps over 1 eV in r²SCAN, on three oxides and TiCoSb, whose gaps reach 2.2 eV, it fell short of all 14 measured coefficients, typically by a third. Our checks add no k-points between the lines that a note describes, so a value can occasionally be off by several times what they show, above all where many bands cross near an edge, as in a supercell."}, "notes": ["Each mass is that of one parabolic band with as many electrons and the same conductivity or Seebeck coefficient.", "The values without an axis are for grains of all orientations side by side. In so low a symmetry the axes are the conductivity's principal ones, which are found anew at each doping and temperature.", "While one sign of carrier conducts, the coefficient depends on how the relaxation time changes with energy, and not on its length. The second set of values has scattering in proportion to the density of states, which in doped crystals missed measurements by more, nearly always falling short, and sometimes had the wrong sign.", "The highest power factor is sought among the dopings of 10¹⁷ to 10²¹ per cm³ that give the coefficient the carriers' own sign, and leave the Fermi level within 0.5 eV of the gap.", "Doping only moves the Fermi level in the static crystal's bands, which is crude at 10²¹ per cm³. Phonon drag and polarons are left out, and whether the crystal can be so doped or so heated isn't calculated.", "The remaining notes are on the crystal's structure and ground state.", "The gap in r²SCAN+rVV10 is typically 20 to 30% too narrow, by our tests."], "caution": "Some of these results are doubtful; see the notes after them.", "structure": {"cell": {"a": 5.699, "b": 4.561, "c": 13.392, "beta": 114.58}, "sites": [["N", "4e", 0.1692, 0.2243, 0.3993], ["H", "4e", 0.0571, 0.0397, 0.3885], ["H", "4e", 0.0606, 0.0874, 0.8867], ["H", "4e", 0.2574, 0.2183, 0.347], ["H", "4e", 0.3141, 0.2279, 0.4782], ["Be", "4e", 0.4162, 0.1569, 0.1787], ["F", "4e", 0.1277, 0.2213, 0.1298], ["F", "4e", 0.4507, 0.738, 0.3934], ["F", "4e", 0.4539, 0.6848, 0.7056]], "relaxed_in": "r²SCAN+rVV10", "starting_structure": "a measured one from the Crystallography Open Database"}, "values": {"net_doping_per_cm3": [1e+18, 1e+19, 1e+20, 1e+21], "seebeck_coefficient_microvolt_per_K": {"300 K": [-430, -237, -82, null], "600 K": [-520, -324, -144, null], "900 K": [-573, -376, -188, null]}, "seebeck_coefficient_with_scattering_by_density_of_states_microvolt_per_K": {"300 K": [-386, -196, -56, null], "600 K": [-474, -279, -107, null], "900 K": [-526, -329, -146, null]}, "seebeck_coefficient_by_axis_microvolt_per_K": {"best conducting": {"300 K": [-430, -237, -82, null], "600 K": [-520, -324, -144, null], "900 K": [-573, -376, -188, null]}, "second": {"300 K": [-430, -237, -82, null], "600 K": [-520, -323, -143, null], "900 K": [-573, -375, -188, null]}, "third": {"300 K": [-430, -237, -82, null], "600 K": [-520, -323, -144, null], "900 K": [-573, -376, -188, null]}}, "conductivity_over_relaxation_time_1e18_per_ohm_m_s": {"300 K": [0.046, 0.46, 4.5, null], "600 K": [0.045, 0.45, 4.4, null], "900 K": [0.044, 0.44, 4.4, null]}, "conductivity_over_relaxation_time_by_axis_1e18_per_ohm_m_s": {"best conducting": {"300 K": [0.049, 0.49, 4.8, null], "600 K": [0.049, 0.49, 4.8, null], "900 K": [0.048, 0.48, 4.7, null]}, "second": {"300 K": [0.045, 0.45, 4.4, null], "600 K": [0.044, 0.44, 4.3, null], "900 K": [0.043, 0.43, 4.3, null]}, "third": {"300 K": [0.043, 0.43, 4.2, null], "600 K": [0.043, 0.43, 4.2, null], "900 K": [0.042, 0.42, 4.1, null]}}, "fermi_level_above_the_conduction_band_bottom_eV": {"300 K": [-0.06, 0.0, 0.12, null], "600 K": [-0.18, -0.06, 0.1, null], "900 K": [-0.32, -0.14, 0.08, null]}, "conductivity_mass_in_electron_masses": {"300 K": [0.62, 0.62, 0.63, null], "600 K": [0.63, 0.63, 0.63, null], "900 K": [0.64, 0.64, 0.64, null]}, "seebeck_mass_in_electron_masses": {"300 K": [0.61, 0.61, 0.62, null], "600 K": [0.61, 0.61, 0.62, null], "900 K": [0.62, 0.62, 0.62, null]}, "highest_power_factor_over_relaxation_time_1e10_W_per_m_K2_s": {"300 K": 3.3, "600 K": 9.2, "900 K": 17}, "doping_at_that_power_factor_per_cm3": {"300 K": 4e+19, "600 K": 1e+20, "900 K": 2e+20}, "seebeck_coefficient_at_that_power_factor_microvolt_per_K": {"300 K": -132, "600 K": -131, "900 K": -134}, "gap_of_these_bands_eV": 7.73}, "ground_state": {"method": "r²SCAN+rVV10", "program": "dft", "energy_above_hull_meV_per_atom": 0, "magnetic_order": "none"}, "notes_on_the_results": {"notes": ["The bands have a gap of 7.73 eV, against a gap of 7.73 eV without spin–orbit coupling. Without spin–orbit coupling the ground state has a narrower gap, of 7.61 eV, but these bands' own was kept.", "The sums count the calculated bands' states within 1.2 eV of the band edges, with BoltzTraP2's limit on the Fermi function's argument (fd._FD_XMAX) set to 60. For the second set, our script finds the mean squared velocity at each energy in bins of 0.005 meV, on up to eight randomly shifted k-meshes.", "BoltzTraP2 interpolated the bands from 643 k-points that symmetry leaves distinct, and misses further points near the edges by about 1 meV. The crystal's lattice planes lie up to 12.2 Å apart, so each k-point near a band edge was put on a line of 16 across the zone, at right angles to those planes. As a check, the sums were repeated with lines of half as many, and with a Fourier series that is smoother from one line to the next, each time with other random shifts. That changes the given tables of Seebeck coefficients and conductivities by 2% or less, with a coefficient's size taken as at least 86 μV/K and at most 500.", "A null Seebeck coefficient at one doping is where the Fermi level would lie over 0.5 eV beyond the gap, which wasn't calculated.", "The remaining notes are on the crystal's structure and ground state.", "Its volume ends 7% smaller than in the measured structure from which it began. The calculation leaves out thermal and zero-point expansion.", "The crystal's relaxation began in space group Pc with 36 atoms in the primitive cell, and ended within 0.03 Å of the higher symmetry of space group P2_1/c."]}, "run_times": {"this_property": ["r²SCAN single point (36 atoms, 32 k-points): 15 s on 4 vCPUs (AMD EPYC).", "r²SCAN single point (36 atoms, 120 k-points): 12 s on 16 vCPUs (AMD EPYC).", "r²SCAN single point with band energies, 2 runs (36 atoms, 32 k-points): 9 s (bands at 19 k-points) and 15 s (bands at 88 k-points) on 16 vCPUs (AMD EPYC).", "r²SCAN+SOC single point with band energies, 3 runs (36 atoms, 32 k-points): from 36 s (bands at 39 k-points) to 64 s (bands at 89 k-points) on 16 vCPUs (AMD EPYC), summing to 2.4 min.", "r²SCAN+SOC single point with band energies, 3 runs (36 atoms, 32 k-points, bands at 172 k-points): 2.5 to 3.5 min each on 16 vCPUs (Intel Xeon), summing to 8.8 min.", "BoltzTraP2, band interpolation and Boltzmann transport, 3 runs (36 atoms, 22 bands): from 40 s (327 irreducible k-points) to 63 s (643 irreducible k-points) on 4 vCPUs, summing to 2.4 min.", "Together these used 3.3 vCPU-hours."]}}